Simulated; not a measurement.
{"formula": "Na2Se", "space_group": "Fm-3m", "property": "an insulator's gap by self-consistent GW, the same whatever the starting functional", "method": {"name": "QSGW, starting from the crystal as relaxed in r²SCAN+rVV10", "program": "VASP 6.6.1; our DFT code", "as_run": ["QSGW, by VASP on top of our DFT code's G₀W₀, on the structure that r²SCAN+rVV10 relaxed in our DFT code, without spin–orbit coupling or phonons. Starting from HSE06, the levels and orbitals are iterated in both G and the screening."], "by_quantity": ["band gap, least direct gap: QSGW"], "in_general": "Quasiparticle self-consistent GW iterates the levels and orbitals until they reproduce themselves, so it doesn't depend on the starting functional. Its screening lacks the attraction between electrons and holes and is too weak, so its gaps were 0.55 eV wider than measured ones on average over 154 crystals (Großmann and colleagues, 2025). Spin–orbit coupling and phonons, which both narrow gaps, are left out. Our DFT code calculates the first step and VASP the further cycles. Our own scripts extrapolate the first step in plane waves and k-points, add the cycles' change, corrected for their coarse mesh, and interpolate onto denser bands."}, "notes": ["QSGW, by VASP on top of our DFT code's G₀W₀, on the structure that r²SCAN+rVV10 relaxed in our DFT code, without spin–orbit coupling or phonons. Starting from HSE06, the levels and orbitals are iterated in both G and the screening."], "caution": "Some of these results are doubtful; see the notes after them.", "structure": {"cell": {"a": 6.751}, "sites": [["Na", "8c", 0.25, 0.25, 0.25], ["Se", "4a", 0, 0, 0]], "relaxed_in": "r²SCAN+rVV10", "starting_structure": "a measured one from the Crystallography Open Database"}, "values": {"band_gap_by_QSGW_in_eV": 5.11, "least_direct_gap_by_QSGW_in_eV": 5.11}, "notes_on_the_results": {"notes": ["Band gap by QSGW: 5.11 eV, direct, at Γ. Other k-points, in another valley or along a flat band, lie so near an edge in energy that whether the gap is direct is too close to tell.", "Between the two edge states HSE06 gives a gap of 3.05 eV, one step of GW from it gives 4.41 and QSGW gives 5.11."], "on_the_method": {"caveats": ["The numerical error is about ±0.10 eV, its largest part from the first step's extrapolations."], "uncertainty_of_the_calculation": {"band gap": "0.1 eV"}}}, "run_times": {"this_calculation": ["Our DFT code, G₀W₀@HSE06 quasiparticle energies with their ground state, 2 runs (3 atoms, 192 bands, 100 eV screening cutoff): 29 s (3×3×3 k-mesh) and 53 s (4×4×4 k-mesh) on 4 vCPUs (Intel Xeon).", "Our DFT code, G₀W₀@r²SCAN quasiparticle energies with their ground state, 4 runs (3 atoms, 2×2×2 k-mesh): from 3 s (192 bands, 100 eV screening cutoff) to 2.4 min (1,414 bands, 400 eV screening cutoff) on 4 vCPUs, summing to 3.4 min.", "Our DFT code, r²SCAN+rVV10 single point with band energies (3 atoms, 5×5×5 k-mesh, bands at 7 k-points): 3 s on 4 vCPUs (Intel Xeon)."]}}